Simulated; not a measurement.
{"formula": "La4P3Cl", "space_group": "Cmmm", "property": "optical response and colour of a metal", "method": {"name": "r²SCAN+rVV10", "program": "dft", "known_error": "In our tests on 21 metals, its reflectance near 633 nm missed the measured one by 4 percentage points in the median, but by 19 to 28 in copper, TiN and AuAl₂, and in an earlier test by 38 in VN."}, "notes": ["The spectrum is that of independent particles, without local fields or spin–orbit coupling. The free electrons' damping isn't calculated, but taken as 0.1 eV. The transitions between bands are smeared by 0.1 eV, and their lifetimes, which would smooth peaks and dips, are left out.", "A reflectance is a flat surface's at normal incidence, and the colour is that of its mirror reflection in daylight. They and ε are means over polarisations. The film is free-standing and has that mean ε, and the sunlight is AM1.5G. The sphere is far smaller than the wavelength, and a value for a range is a mean over photon energy.", "r²SCAN+rVV10 misplaces the f levels of La, so the transitions from or to them are unreliable.", "The lowest plasmon is taken as the first energy at which ε₁ rises through zero with an ε₂ under 2, or under 5 if that zero is sharp. The strongest peak of energy loss can lie far higher."], "values": {"unscreened_plasma_energy_of_free_electrons_eV": 3.75, "least_unscreened_plasma_energy_over_polarisations_eV": 3.43, "polarisation_of_plasmon_and_onset": "along c", "lowest_plasmon_eV": 1.43, "interband_onset_eV": null, "width_of_clear_window_above_plasmon_eV": 0.03, "reflectance_percent": {"450 nm": 26, "550 nm": 24, "633 nm": 20, "650 nm": 19}, "permittivity_at_633_nm": {"ε1": 5.5, "ε2": 3.1}, "interband_ε2": {"0.5 eV": 19, "0.75 eV": 8.7, "1 eV": 3.1, "1.25 eV": 1.4, "1.5 eV": 1.3, "2 eV": 3.1, "3 eV": 5.5, "5 eV": 6.8}, "colour_CIELAB": {"L*": 56, "a*": -4, "b*": -4, "C*": 6}, "sunlight_absorbed_by_an_opaque_piece_percent": 61, "daylight_through_a_10_nm_film_percent": 62, "width_of_hyperbolic_range_eV": 0.0, "absorption_of_a_small_sphere_in_water_um2_per_um3": {"400 to 700 nm": 11, "700 to 1350 nm": 20}, "mean_interband_ε2_from_800_to_2500_nm": 5.6}, "structure": {"cell": {"a": 8.509, "b": 11.988, "c": 4.239}, "sites": [["La", "4g", 0.2645, 0, 0], ["La", "4j", 0, 0.2558, 0.5], ["P", "2c", 0.5, 0, 0.5], ["P", "4e", 0.25, 0.25, 0], ["Cl", "2d", 0, 0, 0.5]], "relaxed_in": "r²SCAN+rVV10", "starting_structure": "a calculated one from the Alexandria database"}, "ground_state": {"method": "r²SCAN+rVV10", "program": "dft", "energy_above_hull_meV_per_atom": 0, "magnetic_order": "none"}, "notes_on_the_results": {"notes": ["The free electrons' plasma energy is 3.75 eV (3.4 along a, 3.9 along b and 3.9 along c). The plasmon is given for light polarised along c, where the crystal conducts best. With the transitions between bands, the lowest plasmon lies at 1.43 eV, where that polarisation's ε₁ rises through zero and ε₂, with the free electrons' part, is 1.4. By axis, the lowest plasmons are: 1.44 eV along a, 1.49 eV along b and 1.43 eV along c.", "Up to 8 eV, the mean ε₂ of the transitions between bands has local peaks of 9.8 at 4.4 eV and 7.2 at 6.5 eV. For light polarised along c, the ε₂ of the transitions between bands is already over 1 at 0.3 eV, the lowest energy that is looked at, so no onset is given. But it falls under 1 higher up. Counting only energies below 5 eV, it stays there longest from 1.12 eV, and that stretch ends at 1.46 eV. It stays under 1 from the plasmon up to 1.46 eV, which is a clear window of 0.03 eV, less than the transitions are smeared by.", "Between 0.5 and 5 eV, a small sphere of it in water absorbs with its most prominent peak at 1.27 eV, where its cross-section for each volume is 69 μm² per μm³ and ε is −3.3 + 1.5i for the polarisation that absorbs most. The sphere's plasmon needs ε₁ near −3.5 and a small ε₂.", "From 6.55 eV to 7.02 eV, ε₁ is negative for one polarisation and positive for another, and that is the widest of several such stretches. But to count as hyperbolic it has to be larger in size than ε₂ in both, and no such range is 0.05 eV wide. Within that stretch it comes nearest at 6.72 eV, where ε is 1.0 + 6.6i along a, −0.63 + 6.4i along b and 0.67 + 7.3i along c."]}, "run_times": {"this_property": ["r²SCAN+rVV10 single point with independent-particle optics (8 atoms, 250 k-points, 142 bands, k·p interpolation between the k-points): 2.5 min on 4 vCPUs (Intel Xeon)."]}}